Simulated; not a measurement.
{"step": "BH2* → BH* + H*", "face": "Ni(111)", "about": "Part of a network of reactions for the thermal atomic layer deposition of Ni on itself. The slab was cut from the crystal at rev-vdW-DF2's lattice (a = 3.497 Å), and is 6.1 Å thick, with its lowest 50% of atoms held. It's a magnet in rev-vdW-DF2, with up to 0.7 μB on an atom, and the learned potentials that proposed its structures take no spin. In rev-vdW-DF2's tests of this slab with Cl, CO and an adatom, a finer k-mesh than the energies' moved an energy of adsorption by up to 0.01 eV (0.8%), a wider cell (where the site was the same) by 0.007 eV (0.4%), and more held layers by 0.01 eV (0.6%), where the percentages are of those energies' mean size. r²SCAN+rVV10 makes the clean slab a stronger magnet than rev-vdW-DF2 does (0.81 μB an atom against 0.65), and can stand apart on it: counted from CH₄ and H₂, it puts a C atom 0.48 eV higher, against at most 0.13 on the pure metals without spin.", "method": "Plane-wave PAW DFT in our DFT code. rev-vdW-DF2 made the structures and vibrations, from starts that learned potentials proposed, and r²SCAN+rVV10, optB88-vdW and RPBE are single points on those structures. optB88-vdW is close kin to rev-vdW-DF2, so their agreement shows little, and RPBE has no dispersion, so it binds large fragments too weakly. A star marks what is adsorbed. Each fragment is alone in its cell on a clean face, where a film that grows is crowded and rough. Energies are electronic, with no zero-point energy unless they say so. The slab is Ni64, with its lowest 32 atoms held, in a cell of 0.85 nm² by 22.5 Å, with a dipole correction. Its k-mesh is 2×2 shifted for structures and 3×3 shifted for energies, which are extrapolated from a Gaussian smearing of 0.2 eV. Each energy had a search for lower electronic states. rev-vdW-DF2's also tested for a magnet, and the other methods have spin only where it found one. Wavenumbers are with the slab held still, so by the reduced mass the stretch of a bond to one of its atoms is too low, by up to about half where that atom is much the lighter. Reactants and products are each at their lowest found, and apart, from runs that aren't among those timed here. Atoms count as bonded within 1.22 times the sum of their covalent radii plus 0.1 Å, and hollows of different stacking aren't told apart.", "search": "The learned potential PET-MAD began 18 scans and 40 guesses with the bonds half made, and refined the lowest, which it also tried at 24 other places. Another learned potential climbed from 32 copies of the lowest tops. DFT tried 3 of the lowest paths, and a lower one may exist. Moves between sites and conformers are taken to be faster than the step. One calculator jumped between all these structures, which is the likely cause of any warning on its trajectory's energy.", "known_errors": ["Against 15 barriers of small molecules on Ru, Rh, Ir and NiAl, derived from measurements (three are those of functionals that match molecular beams, one of them RPBE), the mean absolute error was 0.41 eV (46% of the mean size) in rev-vdW-DF2, 0.50 (55%) in r²SCAN+rVV10, 0.35 (39%) in optB88-vdW and 0.16 (18%) in RPBE. On average rev-vdW-DF2 put the 7 from the gas 0.56 eV (77%) too low, the 5 splittings on the surface 0.29 eV (31%) too low and the 3 recombinations 0.28 eV (22%) too high. In rev-vdW-DF2, 29 differences between them of over 0.2 eV (0.87 on average) were 58% off, and 86% had the right sign. So rev-vdW-DF2 missed our pass mark (0.2 eV and 25%, with differences under 50% off and 85% right in sign). RPBE met it. Trends between faces are barely tested. No measured case had a halogen, a precursor or a large ligand, or was on Mo or a silicide.", "A random 162 steps were searched again on PET-MAD alone, about three times as hard and from another seed. In rev-vdW-DF2 its top was over 0.1 eV lower (about 14% of a typical barrier) in 24, and that much higher in 11. Only 10 of the lower ones were converged saddles that lead to the products, and those were at most 0.5 eV lower.", "As a test of the program alone, VASP made r²SCAN+rVV10 single points on the same structures for 1099 steps of smaller fragments without spin. Its barriers differed from our DFT code's by a mean 0.004 eV (0.6% of their mean size), and by at most 0.03."], "outcome": "The top is a saddle that was converged on DFT's forces, with a negative curvature along its mode. DFT relaxations from its two sides gave the structures before and after it. Those could stop at 0.05 eV/Å, so either may be a shelf and no true minimum.", "top_above_the_reactants_eV": {"rev-vdW-DF2": 0.13, "r²SCAN+rVV10": 0.18, "optB88-vdW": 0.15, "RPBE": 0.15, "range": "0.05 eV, 33% of their mean size (0.05 eV without RPBE)"}, "reaction_energy_eV": {"rev-vdW-DF2": -0.22, "r²SCAN+rVV10": -0.12, "optB88-vdW": -0.21, "RPBE": -0.16, "range": "0.10 eV, 56% of their mean size (0.10 eV without RPBE)", "signs": "agree"}, "rates": {"about": "By transition-state theory, at kT/h over the highest in free energy of the top and the two sides, with no tunnelling, diffusion or count of equivalent paths. Where two fragments meet, a constant is per site, and is to be multiplied by both coverages. The adsorbate's atoms vibrate harmonically on a rigid slab, with imaginary modes and those under 50 cm⁻¹ raised to that, which understates the entropy of what is loosely bound.", "°C": [200, 300, 400], "forward": {"rev-vdW-DF2_zero_point_change_to_the_top_eV": -0.08, "rev-vdW-DF2_prefactor_over_the_top_at_300_°C_per_s": "1.1e+13", "log10_rate_constant_per_s": {"rev-vdW-DF2": [12.4, 12.6, 12.7], "r²SCAN+rVV10": [11.8, 12.1, 12.3], "optB88-vdW": [12.2, 12.4, 12.5], "RPBE": [12.2, 12.4, 12.6], "range": [0.6, 0.5, 0.4], "range_without_RPBE": [0.6, 0.5, 0.4]}}, "backward": {"rev-vdW-DF2_zero_point_change_to_the_top_eV": -0.04, "rev-vdW-DF2_prefactor_over_the_top_at_300_°C_per_s": "1.7e+13", "log10_rate_constant_per_s": {"rev-vdW-DF2": [9.9, 10.5, 11.0], "r²SCAN+rVV10": [10.3, 10.9, 11.3], "optB88-vdW": [9.7, 10.4, 10.9], "RPBE": [10.4, 10.9, 11.3], "range": [0.7, 0.5, 0.4], "range_without_RPBE": [0.6, 0.5, 0.4]}}}, "in_rev-vdW-DF2": {"apart": {"BH2*": "B to 3 Ni; H to 1 Ni", "BH*": "B to 3 Ni", "H*": "H to 3 Ni"}, "along_the_path": {"before": {"eV_against_the_top_on_the_structures_mesh": -0.13, "parting_B1–H2_Å": 1.36, "bonded": "B to 3 Ni; H to 1 Ni"}, "top": {"eV_against_the_top_on_the_structures_mesh": 0.0, "parting_B1–H2_Å": 1.54, "bonded": "B to 3 Ni; H to 1 Ni"}, "after": {"eV_against_the_top_on_the_structures_mesh": -0.32, "parting_B1–H2_Å": 2.64, "bonded": "B to 3 Ni; H to 3 Ni"}}, "at_the_top": {"bonds_to_the_slab_Å": {"B1–Ni(s)": [1.95, 1.99, 2.01], "H2–Ni(s)": [1.57]}, "own_bonds_Å": {"B1–H3": 1.2}, "bader_charge_e": -0.06, "bader_charges_e": {"B1": 0.68, "H2": -0.19, "H3": -0.55}, "work_function_eV": {"clean": 5.33, "with_it": 5.33}, "d_band_centre_of_the_bonded_atoms_when_clean_eV": -1.46, "moment_of_the_cell_μB": {"clean": 41.45, "with_it": 40.19}, "largest_move_of_a_slab_atom_Å": 0.06, "wavenumbers_cm-1": "386i 178 277 430 533 570 775 1570 2551", "structure_Å": "B1 0.00 0.00 1.41; H2 -0.93 -1.23 1.30; H3 0.09 0.22 2.59; Ni(s) 0.01 -1.40 0.06; Ni(s) -1.22 0.80 0.04; Ni(s) 1.24 0.77 0.06"}}, "run_times": ["a search for a fragment's poses with the learned potential PET-MAD (67 atoms): 81 s on 16 vCPUs (AMD EPYC).", "a search for a step's saddles with the learned potential PET-MAD (67 atoms): 397 s on 16 vCPUs (AMD EPYC).", "rev-vdW-DF2 search for a saddle and its ends in our DFT code, with the learned potential PET-MAD choosing the steps, 2 runs (67 atoms): 414 to 1,132 s each on 16 vCPUs (AMD EPYC).", "rev-vdW-DF2 relaxation of a slab in our DFT code (64 atoms): 78 s on 16 vCPUs (AMD EPYC).", "rev-vdW-DF2 single point on a slab in our DFT code, with a search for lower electronic states, 3 runs (64 to 67 atoms): 145 to 168 s each on 16 vCPUs (AMD EPYC, Intel Xeon).", "r²SCAN+rVV10 single point on a slab in our DFT code, with a search for lower electronic states, 2 runs (64 to 67 atoms): 550 to 703 s each on 16 vCPUs (Intel Xeon).", "optB88-vdW single point on a slab in our DFT code, with a search for lower electronic states, 2 runs (64 to 67 atoms): 158 to 266 s each on 16 vCPUs (AMD EPYC, Intel Xeon).", "RPBE single point on a slab in our DFT code, with a search for lower electronic states, 2 runs (64 to 67 atoms): 156 to 316 s each on 16 vCPUs (AMD EPYC, Intel Xeon).", "searches for saddles and their ends with a learned potential, and not DFT (67 atoms): 13 s on one shared H100.", "rev-vdW-DF2 force constants of an adsorbate by finite differences in our DFT code (67 atoms): 457 s on 16 vCPUs (AMD EPYC)."]}